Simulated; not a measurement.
{"capacitor": "A film of wurtzite Al₀.₆₇Sc₀.₃₃N (0001), 8 cation planes thick, at the polar bulk's lattice, between SrO-ended SrIrO₃(001) electrodes", "model": "It's a periodic stack at 0 K, which starts as one domain with abrupt, coherent interfaces, though the search may move their outermost anions. One slab of the electrode joins the film's top to the next image's bottom, which shorts the capacitor. The cell's area is 82.9 Å², each plane has 9 of the film's cations, and the electrodes are strained onto it. The alloy is one ordered arrangement, with the same composition in every layer, and its rarer cations in zigzag chains of neighbours across the film, so its gap can differ from a random alloy's. Unless a change is named, the film starts stoichiometric, in whole bilayers. Polarisation is counted from the flat, layered form's, so it points to the metal-polar face.", "method": "Plane-wave PAW DFT in VASP 6.6.1 at 520 eV, with 3 irreducible k-points, Gaussian smearing of 0.15 eV and no spin. For each face the learned potential PET-MAD proposed structures, from a basin-hopping search of the registry and the outermost atoms' places, at one orientation of the electrode. Where it found several low ones, they were ranked by three DFT steps each, in a film of 6 cation planes whose middle was held as in the bulk. The whole stack's atoms and its third cell vector were then relaxed in r²SCAN+rVV10, with PET-MAD proposing the steps. Every other method is a single point on that structure. A barrier is the distance from the Fermi level to the film's band edge, extrapolated to its outermost cations along the straight line of the electrostatic potential at its middle's atoms, whose slope is the field. In a polar (001) fluorite that line is fitted with a tail from each face, which falls to 31% a plane, so its field is the one that the middle would have without the faces' distortions. r²SCAN+rVV10's edges are those of a crystal that repeats the film's middle, on a Γ-centred mesh and without spin–orbit coupling. Each other method's edges are those, moved by its difference from r²SCAN+rVV10 in the bulk. r²SCAN+rVV10, PBEsol, LDA and RPBE, whose gaps are too small, are each self-consistent in the whole stack. The values with HSE06's edges keep r²SCAN+rVV10's potential and Fermi level in the stack. The polarisation is the Berry phase of the crystal that repeats the middle, and the displacement field adds the electrons' response to the film's field, by PBEsol's optical permittivity. A layer's offset is null where it lacks a fifth or more of the bulk's anions. A contact is a pair within 1.2 times the sum of its covalent radii, and isn't a bond where anions lie between two metals.", "known_errors": "These ideal interfaces miss our marks against measured ones, which are rough, oxidised and full of defects. Our 52 barriers with HSE06's edges are a mean of 0.6 eV (28%) off, counting three that we couldn't calculate as wholly wrong, and their changes between electrodes 0.47 eV (94%), with 71% of signs right. In GaN the Fermi level always came out too near the valence band, by up to 1.2 eV. In our own tests, HSE06 in the whole stack differed from its edges alone by a mean of 0.15 eV, and by up to 0.7 (25%). An electrode twice as thick moved two stacks' barriers by up to 0.07 eV (3%), and Quantum ESPRESSO matched VASP's PBEsol barriers to a mean of 0.01 eV (under 1%). The barriers' changes on switching also miss our mark. Eight are a mean of 0.7 eV (130%) from measured ones, which is worse than guessing no change. SrRuO₃'s screening length on BaTiO₃ is 2.1 and 3.4 times two measured ones. An electrode twice as thick moved two stacks' changes by 0.05 eV (14 and 10%). Faces of nearly the same energy can have very different barriers, and the search can miss a lower one. Between HfO₂, Hf₀.₅Zr₀.₅O₂ and ZrO₂ on one electrode, beyond the usual shift between those films, 30% of the barriers differed by over 0.25 eV (14% of their mean), and the worst by 2.5 eV, which can reverse the change on switching. So such a difference may come from the face that was found, and not from the film or electrode.", "numerical_checks": "The relaxation took 7 DFT points, and left a largest force of 0.029 eV/Å. A single point with spin ended with moments of up to 0.60 µB, on Ir, and an energy 0.317 eV a cell lower.", "doubts": ["The electrode is strained by up to 5.1%.", "Some of these results are doubtful; see the notes after them."], "the_film's_bulk": {"lattice": "stress-free", "atoms_in_its_cell": 12, "that_cell's_r²SCAN+rVV10_edges_A": [5.636, 5.657, 4.96], "angles_deg": [90.0, 90.0, 119.9], "gaps_eV": {"r²SCAN+rVV10": 3.28, "PBEsol": 2.8, "LDA": 2.75, "RPBE": 2.94, "TASK": 3.93, "HSE06": 4.2}, "the_polar_phase's_r²SCAN+rVV10_polarisation_across_the_film_uC_per_cm2": 106.3, "its_PBEsol_optical_permittivity": 5.7}, "the_electrodes": {"crystal": "cubic perovskite SrIrO₃", "face": "SrO-ended SrIrO₃(001)", "r²SCAN+rVV10_bulk_a_b_c_A": [3.96, 3.96, 3.96], "principal_strains_to_fit_the_film_percent": [5.1, 0.6], "atomic_planes": 7, "atoms_in_its_first_plane": {"O": 5, "Sr": 5}}, "polarised_upwards": {"outcome": "Its middle is no longer one crystal: its layers differ, or its cells side by side do, as in domains. So no barrier or polarisation is given.", "between_the_outermost_cation_planes_A": 17.45, "r²SCAN+rVV10_cation_planes_from_the_bottom": {"height_A": [0.0, 2.82, 5.35, 7.79, 10.23, 12.67, 15.12, 17.45], "cations'_offset_above_their_layer's_anions_A": [0.18, 0.39, 0.4, 0.39, 0.38, 0.39, 0.4, 0.34], "that_offset_in_the_bulk_A": [0.5, 0.5, 0.5, 0.5, 0.5, 0.5, 0.5, 0.5], "states_at_the_Fermi_level_per_eV_and_cation": [0.0042, 0.00036, 5.8e-05, 1.4e-05, 3.2e-05, 0.00014, 0.00066, 0.0031], "cations'_mean_Bader_charge_e": [2.2, 2.22, 2.23, 2.23, 2.23, 2.23, 2.22, 2.22]}, "r²SCAN+rVV10_interfaces": {"bottom": {"outermost_cations_to_the_electrode's_first_plane_A": 2.72, "that_plane's_buckling_A": 0.63, "outermost_non-metals'_heights_beyond_those_cations_A": {"N": [-0.37, -0.16, 0.0, 0.04, 0.36, 0.37, 0.37, 0.43, 0.55]}, "contacts_from_the_film_to_the_electrode": [{"pair": "Al–O", "per_nm2": 2.4, "shortest_and_mean_A": [1.73, 1.74]}, {"pair": "Sc–O", "per_nm2": 2.4, "shortest_and_mean_A": [1.89, 1.91]}, {"pair": "N–Sr", "per_nm2": 7.2, "shortest_and_mean_A": [2.82, 2.98]}, {"pair": "Al–Sr", "per_nm2": 12.1, "shortest_and_mean_A": [3.27, 3.5]}, {"pair": "Sc–Sr", "per_nm2": 10.9, "shortest_and_mean_A": [3.46, 3.74]}], "bonds_between_non-metals": [{"pair": "N–N", "per_nm2": 1.2, "shortest_and_mean_A": [1.11, 1.11]}], "the_film_is_reconstructed_here": "Its outermost cations lie up to 2.1 Å from the bulk's sites, and its atoms under the outermost cations lie up to 0.8 Å from the bulk's sites.", "this_face_has_reacted": "The electrode took 1 of the film's N in each cell, against 9 of its cations in a plane.", "Bader_charge_of_the_electrode's_nearer_half_e_per_nm2": -1.58, "outermost_non-metals'_mean_Bader_charges_e": {"N": -1.72}, "search": "PET-MAD relaxed 192 structures, and DFT tried 4. In J/m² over the chosen one they had 0.00, 0.40, 0.38, 0.18 in r²SCAN+rVV10, roughly, and 0.00, 0.06, 0.08, 0.09 on PET-MAD."}, "top": {"outermost_cations_to_the_electrode's_first_plane_A": 2.43, "that_plane's_buckling_A": 1.02, "outermost_non-metals'_heights_beyond_those_cations_A": {"N": [-0.5, -0.49, -0.47, -0.47, -0.36, -0.35, -0.22, -0.21, 0.04]}, "contacts_from_the_film_to_the_electrode": [{"pair": "Al–O", "per_nm2": 4.8, "shortest_and_mean_A": [1.74, 1.75]}, {"pair": "Sc–O", "per_nm2": 1.2, "shortest_and_mean_A": [1.89, 1.89]}, {"pair": "N–Sr", "per_nm2": 1.2, "shortest_and_mean_A": [3.03, 3.03]}, {"pair": "Al–Sr", "per_nm2": 12.1, "shortest_and_mean_A": [3.17, 3.41]}, {"pair": "Sc–Sr", "per_nm2": 8.4, "shortest_and_mean_A": [3.38, 3.7]}], "Bader_charge_of_the_electrode's_nearer_half_e_per_nm2": -3.45, "outermost_non-metals'_mean_Bader_charges_e": {"N": -2.22}, "search": "PET-MAD relaxed 192 structures, and DFT tried 4. In J/m² over the chosen one they had 0.00, 0.04, 0.30, 0.36 in r²SCAN+rVV10, roughly, and 0.00, 0.03, 0.23, 0.30 on PET-MAD."}}, "r²SCAN+rVV10_structure": {"formula": "Sc24N72Al48O50Sr20Ir15", "cell_A": [[5.636, 0.0, 0.0], [-2.818, 14.715, 0.0], [1.323, 4.767, 33.98]], "only_these_atoms_are_printed": "those from 0.7 Å inside the outermost cations' planes to 3.7 Å outside", "atoms_x_y_z_A": "Sr 0.76 12.09 -3.00; Sr 3.40 9.24 -3.00; Sr 3.33 3.30 -2.93; Sr 0.59 5.90 -2.88; O 0.74 3.40 -2.73; Sr 0.50 0.74 -2.64; O 0.50 9.50 -2.61; O 0.16 14.66 -2.56; O 3.29 5.74 -2.51; O -1.80 11.84 -2.38; Al 0.47 14.65 -0.86; Al 3.27 6.26 -0.83; Sc 0.42 8.90 -0.81; Sc -1.97 12.42 -0.56; N 1.73 2.83 -0.55; N 4.48 1.31 -0.43; N -1.34 7.87 -0.37; N 1.56 7.11 -0.37; N 1.76 13.20 -0.36; N 1.58 3.81 -0.04; N -1.21 14.35 0.00; N 4.38 5.08 0.16; N 1.74 10.05 0.37; Al -0.10 6.53 0.47; Al 5.47 0.07 0.49; Al 2.74 8.39 0.54; Sc 4.19 3.00 0.67; Al 4.70 1.68 16.79; Al -0.94 8.20 16.81; N 2.91 1.88 16.95; N 2.90 7.99 16.97; N 5.45 0.02 16.98; N -0.19 9.86 16.98; N 0.10 3.16 17.09; N 0.10 6.71 17.10; Sc 1.85 9.73 17.20; Sc 1.86 0.14 17.22; N 2.82 11.58 17.23; N 0.01 13.01 17.24; N 2.60 4.93 17.50; Al -0.97 11.40 17.79; Al 1.87 13.19 17.79; Sc -0.88 4.93 17.81; Al 1.86 3.16 17.82; Al 1.86 6.69 17.83; O 1.77 2.50 19.45; O 1.81 7.28 19.49; O -0.83 11.20 19.51; O 2.09 13.39 19.51; O -0.59 4.97 19.68; Sr 4.93 2.11 20.02; Sr -0.75 7.63 20.08; Sr 1.98 11.04 20.31; Sr -0.89 13.52 20.33; Sr 2.01 4.93 20.47; O 3.40 0.54 21.07; O 3.40 9.28 21.08"}}, "notes_on_the_results": {"doubts": ["In this stack, the film didn't keep its starting state throughout. Its middle is no longer one crystal: its layers differ, or its cells side by side do, as in domains. So no barrier or polarisation is given.", "In this stack, the bottom electrode's plane 1, counted from the film, rearranged, with atoms 0.4 Å (rms) from its crystal's sites.", "In this stack, the top electrode's planes 1 and 3, counted from the film, rearranged, with atoms up to 0.5 Å (rms) from its crystal's sites.", "In this stack, the bottom face reacted in the search and isn't abrupt, as the electrode took 1 of the film's N in each cell, against 9 of its cations in a plane."]}, "run_times": ["r²SCAN+rVV10 relaxation of the film's bulk crystal in VASP (12 atoms): 1,844 s on 32 vCPUs (AMD EPYC).", "r²SCAN+rVV10, PBEsol, LDA, RPBE, TASK band edges of the film's bulk crystal in VASP (12 atoms): 82 s on 32 vCPUs (Intel Xeon).", "HSE06 band edges of the film's bulk crystal in VASP (12 atoms): 927 s on 32 vCPUs (AMD EPYC).", "r²SCAN+rVV10 Berry phases and PBEsol optical permittivity of the film's bulk crystal in VASP (12 atoms): 672 s on 32 vCPUs (AMD EPYC).", "r²SCAN+rVV10 relaxation of an electrode's bulk crystal in VASP (5 atoms): 329 s on 16 vCPUs (AMD EPYC).", "search for an interface's structure with the learned potential PET-MAD, 2 runs (157 atoms): 1,292 to 1,347 s each on 32 vCPUs (AMD EPYC).", "first relaxation of a capacitor with the learned potential PET-MAD, 8 runs (193 to 229 atoms): 24 to 77 s each on 8 vCPUs (AMD EPYC).", "r²SCAN+rVV10 relaxation of a capacitor in VASP, with steps from PET-MAD, 8 runs (193 to 229 atoms): 3,331 to 11,413 s each on 32 vCPUs (AMD EPYC, Intel Xeon).", "r²SCAN+rVV10 single point of a capacitor in VASP, with Bader charges by critic2 (229 atoms): 3,801 s on 32 vCPUs (AMD EPYC).", "PBEsol, LDA, RPBE single points of a capacitor in VASP (229 atoms): 4,153 s on 32 vCPUs (AMD EPYC).", "PBEsol single point of a capacitor in VASP (229 atoms): 2,363 s on 32 vCPUs (AMD EPYC).", "r²SCAN+rVV10 single point of a capacitor with spin in VASP (229 atoms): 5,201 s on 32 vCPUs (AMD EPYC).", "TASK single point of a capacitor in VASP (229 atoms): 2,282 s on 32 vCPUs (AMD EPYC).", "r²SCAN+rVV10 band edges and Berry phase of a crystal that repeats the film's middle in VASP (12 atoms): 85 s on 32 vCPUs (Intel Xeon)."]}